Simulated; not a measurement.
{"formula": "La2MgZnS5", "space_group": "Cmc2_1", "property": "elastic stiffness", "method": {"name": "r²SCAN, from the stresses under strains of about 1% with the atoms relaxed, at 0 K", "program": "dft", "known_error": "In our tests of r²SCAN on semiconductors and insulators without moments, the bulk modulus was typically 6% from the measured one (167 crystals), and the shear modulus 4%, mostly too high (57)."}, "notes": ["The constants are the independent ones, in Voigt's notation, with x along a and y in the plane of a and b.", "The first three moduli are a polycrystal's, as Hill's means of Reuss's and Voigt's bounds, and they give the sound speeds and the Debye temperature. The hydrostatic bulk modulus is a single crystal's, in the limit of zero pressure. The minimum conductivity is Cahill's estimate of what vibrations alone would carry in the same solid fully disordered, at high temperature, and isn't the crystal's.", "An elastically stable crystal can still have unstable vibrations.", "The remaining notes are on the crystal's structure and ground state.", "The gap in r²SCAN is typically 20 to 30% too narrow, by our tests."], "structure": {"cell": {"a": 3.962, "b": 16.786, "c": 11.634}, "sites": [["La", "4a", 0, 0.1153, 0], ["La", "4a", 0, 0.1325, 0.3841], ["Mg", "4a", 0, 0.2045, 0.6759], ["Zn", "4a", 0, 0.4448, 0.2333], ["S", "4a", 0, 0.0493, 0.6332], ["S", "4a", 0, 0.2888, 0.0263], ["S", "4a", 0, 0.3123, 0.3279], ["S", "4a", 0, 0.3547, 0.687], ["S", "4a", 0, 0.4968, 0.9119]], "relaxed_in": "r²SCAN", "starting_structure": "a calculated one from the Alexandria database"}, "values": {"bulk_modulus_GPa": 76.4, "shear_modulus_GPa": 40.1, "young_modulus_GPa": 102, "poisson_ratio": 0.28, "elastically_stable": true, "elastic_constants_GPa": {"C11": 153, "C12": 48.0, "C13": 50.4, "C22": 121, "C23": 50.8, "C33": 119, "C44": 33.5, "C55": 47.2, "C66": 41.1}, "density_g_per_cm3": 4.53, "hydrostatic_bulk_modulus_GPa": 76.1, "bulk_modulus_bounds_GPa": [76.1, 76.8], "shear_modulus_bounds_GPa": [39.7, 40.6], "universal_anisotropy_index": 0.13, "bulk_over_shear_modulus": 1.9, "young_moduli_along_x_y_z_GPa": [125, 94.0, 90.7], "linear_compressibilities_along_x_y_z_per_TPa": [3.4, 4.86, 4.89], "longitudinal_sound_speed_km_per_s": 5.36, "transverse_sound_speed_km_per_s": 2.98, "mean_sound_speed_km_per_s": 3.31, "debye_temperature_K": 355, "minimum_lattice_thermal_conductivity_W_per_m_K": 0.81}, "ground_state": {"method": "r²SCAN", "program": "dft", "energy_above_hull_meV_per_atom": 15, "magnetic_order": "none"}, "run_times": {"this_property": ["r²SCAN relaxation in a fixed cell for the elastic constants, 7 runs (18 atoms, 81 k-points): from 20 s (3 steps) to 48 s (5 steps) on 16 vCPUs (AMD EPYC), summing to 4.9 min."]}}